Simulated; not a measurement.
{"formula": "Zr2TiC3", "space_group": "P-3m1", "property": "band gap", "method": {"name": "HSE06, without phonons or spin–orbit coupling", "program": "dft", "known_error": "In our tests HSE06 closed several narrow gaps, of up to 0.3 eV, and an optical one of 0.75 eV. A zero can also be false where the real crystal has a lower symmetry."}, "structure": {"cell": {"a": 3.253, "c": 7.93}, "sites": [["Zr", "2d", "1/3", "2/3", 0.3263], ["Ti", "1a", 0, 0, 0], ["C", "1b", 0, 0, 0.5], ["C", "2d", "1/3", "2/3", 0.8467]], "relaxed_in": "r²SCAN", "starting_structure": "a calculated one from the Open Quantum Materials Database"}, "values": {"band_gap_eV": 0.0}, "ground_state": {"method": "r²SCAN", "program": "dft", "energy_above_hull_meV_per_atom": 56, "band_gap_eV": 0.0, "magnetic_order": "none"}, "run_times": {"this_property": ["HSE06 single point with band energies (6 atoms, 243 k-points, bands at 3 k-points): 43 s on 16 vCPUs (AMD EPYC)."]}}